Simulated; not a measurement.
{"formula": "LaAgSnTe3", "space_group": "P2_1/m", "property": "band gap under pressure", "method": {"name": "r²SCAN+rVV10, from cells of slightly less and more volume with the shape and atoms relaxed, at 0 K", "program": "dft", "known_error": "In our tests of r²SCAN on nine mostly stiff crystals without moments, the gap's dE/d ln V was on average 1.0 eV from the measured one and its dE/dP 7 meV per GPa, though a soft crystal's error per GPa can be many times that."}, "notes": ["The slopes leave out spin–orbit coupling, which can change them.", "The remaining notes are on the crystal's structure and ground state.", "r²SCAN+rVV10 puts Cu's and Ag's filled d levels too high, so such a compound's gap is typically 0.6 to 1.1 eV too narrow, and can close."], "values": {"gap_slope_with_pressure_meV_per_GPa": -118, "gap_slope_with_log_volume_eV": 4.4, "least_direct_gap_slope_with_log_volume_eV": 4.34, "hydrostatic_bulk_modulus_GPa": 37.3}, "structure": {"cell": {"a": 9.117, "b": 4.36, "c": 9.734, "beta": 102.48}, "sites": [["Ag", "2e", 0.0784, 0.25, 0.0772], ["La", "2e", 0.1764, 0.25, 0.7387], ["Sn", "2e", 0.6628, 0.25, 0.6546], ["Te", "2e", 0.0931, 0.25, 0.3746], ["Te", "2e", 0.5832, 0.25, 0.3354], ["Te", "2e", 0.7512, 0.25, 0.0018]], "relaxed_in": "r²SCAN+rVV10", "starting_structure": "a calculated one from the Alexandria database"}, "ground_state": {"method": "r²SCAN+rVV10", "program": "dft", "energy_above_hull_meV_per_atom": 41, "band_gap_eV": 0.96, "band_gap_with_spin_orbit_eV": 0.92, "magnetic_order": "none"}, "notes_on_the_results": {"notes": ["With 2% less and more volume (steps of 0.02 in ln V), and the shape and atoms relaxed, the pressure changes by +0.79 and −0.70 GPa, which is a bulk modulus of 37.3 GPa. Each 1% of volume changes a by 0.46%, b by 0.20% and c by 0.26%, and the angles too.", "The r²SCAN+rVV10 gap changes by −86 meV when squeezed and by +90 meV when stretched, so dE/d ln V is 4.40 eV and dE/dP is −118.0 meV per GPa.", "The least direct gap changes by −86 meV when squeezed and by +88 meV when stretched, so its dE/d ln V is 4.34 eV and its dE/dP is −116.5 meV per GPa."]}, "run_times": {"this_property": ["r²SCAN+rVV10 relaxation in a fixed cell, 7 runs (12 atoms, 100 k-points): from 11 s (3 steps) to 65 s (6 steps) on 16 vCPUs, summing to 3.9 min.", "r²SCAN+rVV10 single point with band energies, 3 runs (12 atoms, bands at 33 k-points): from 6 s (72 k-points) to 7 s (24 k-points) on 16 vCPUs, summing to 19 s.", "Together these used 68 vCPU-minutes."]}}